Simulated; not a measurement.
{"material": "amorphous SiO₂/largely crystalline HfO₂ with an oxide layer of 75% Zr and 25% Ca", "family": "dipole layers between amorphous silica and largely crystalline hafnia", "design": {"dopant": "Zr", "codopant": "Ca", "share": 25}, "added_cations_1e14_per_cm2": {"Ca": 1.81, "Zr": 5.44}, "method": "Learned potentials made this structure. NEP89 quenched the two films, and PET-MAD relaxed them, and then, with every mass set to 25 u, melted the middle of the stack at 5000 K, held it at 3200 K for 4.5 ps, cooled it to 1400 K in 9 ps and then to 100 K, and relaxed it. r²SCAN at 500 eV (PAW, Γ point, dipole correction) then relaxed it for up to 12 steps, towards 0.12 eV/Å. Atoms tagged 0 stayed where the potentials put them, and those tagged 2 moved as one body. The undoped stacks' and crystalline oxides' values were calculated beforehand in the DFT code, with the same PAW files. A threshold shift is the vacuum step of a blank, which is the same stack with a layer of HfO₂, less this stack's.", "check_against_measurements": "This method missed its check: for six elements, differences between mean shifts were 0.32 V off, where 0.25 was allowed and predicting no change gives 0.44. That supports a large change's direction, and not its size. The other quantities are unchecked. No measured shift was compared for Ca. No measured shift was compared for Zr.", "limits": "There is no silicon channel, gate metal or fixed charge, and the layer was put at the interface by hand. The potentials have no explicit long-range electrostatics. PET-MAD's energies favour large dipoles more than r²SCAN's do, so it probably exaggerates differences between layers. The slab's free faces can set its gap. The melt's height is fixed by an assumed volume for each oxide, which the added thickness mostly repeats.", "note": "This is one small glass. Its step scatters from glass to glass by 0.6 to 1.2 V, depending on the layer, so only the mean of many is a prediction. A state's shares are as the DFT code divides it among the atoms, and another division would give other shares.", "zero_of_the_shifts": "The blank only adds HfO₂ to HfO₂, which should shift nothing, yet its vacuum step lies 0.26 ± 0.05 V from that of the stack with no layer, for an unknown cause. So the zero of these shifts is unsure by about that much, and those from the blank were mostly more negative than the measured ones.", "threshold_shift_of_all_cells_V": {"mean": -0.308, "standard_error": 0.065, "cells": 126, "mean_from_the_stack_with_no_layer": -0.053}, "r2SCAN": {"vacuum_step_hafnia_less_silica_eV": -0.782, "slab_gap_eV": 4.376, "highest_filled_state_shares": {"O": 0.95, "Si": 0.0, "Hf": 0.05, "Zr": 0.0, "Ca": 0.0}, "lowest_empty_state_shares": {"O": 0.41, "Si": 0.01, "Hf": 0.22, "Zr": 0.35, "Ca": 0.01}, "threshold_shift_V": -0.895, "largest_force_left_eV_per_angstrom": 0.072, "dopants": {"Ca": {"effective_coordination_number": 3.89, "oxygen_bond_angstrom": 2.288, "share_of_its_oxygens_on_Si": 0.67, "share_of_its_oxygens_on_Hf": 0.33}, "Zr": {"effective_coordination_number": 5.21, "oxygen_bond_angstrom": 2.079, "share_of_its_oxygens_on_Si": 0.16, "share_of_its_oxygens_on_Hf": 0.8}}, "Si_O_Si_bridges": 44, "oxygens_on_one_Si": 8, "O_O_bonds": 0}, "structure_from_the_learned_potentials": {"cell_angstrom": [10.5, 10.5, 29.0], "elements": "O O O O Si O O Si Si Si O O Si O O O O Si Si O O O O O Si Si O Si O O O O O Si Si Si O Si Si Si Si O O O O O O Si O O O O O O O O O O Si Si Si O O Si O O Si O O O Si O O O Hf O O Hf O O O Hf O O Hf O Hf Hf O O O O Hf Hf Hf O O O Hf Hf O O O O O O O Hf Hf Hf Hf O O Hf Hf O O O O Hf O O Hf Hf O Hf O Hf O O O Hf O O O O O O Hf O O O O O O O Zr O Zr Zr Ca O Ca O Zr Zr Zr O O O O O O O O O", "tags": "0100101111100111011011101001101010000000011100100110101000010000011011102121121212222122211211122112222222111111122211111211211212121212222212111111111111111111111111", "positions_angstrom": [[6.782, 2.084, 7.393], [8.511, 8.812, 10.805], [2.41, 1.189, 8.19], [6.141, 0.869, 5.153], [2.181, 7.214, 10.951], [6.708, 7.78, 6.422], [5.156, 7.187, 12.145], [0.199, 0.906, 11.245], [10.285, 5.719, 9.636], [7.685, 9.339, 12.174], [1.985, 3.394, 12.107], [4.824, 8.987, 5.274], [7.979, 6.825, 6.84], [4.346, 4.352, 12.688], [5.107, 5.785, 9.8], [0.806, 6.917, 10.088], [10.348, 5.186, 8.075], [2.65, 0.404, 9.601], [8.024, 7.675, 9.724], [9.706, 1.882, 7.796], [1.603, 1.146, 10.559], [2.092, 9.832, 14.238], [8.794, 6.271, 10.245], [5.014, 4.557, 7.59], [5.481, 0.757, 11.084], [10.426, 5.354, 6.46], [1.465, 5.712, 6.008], [0.418, 3.752, 12.019], [2.106, 9.421, 9.223], [2.702, 5.34, 8.285], [0.036, 4.45, 10.596], [10.083, 3.88, 5.903], [10.222, 2.264, 11.971], [9.359, 0.531, 8.63], [7.016, 2.098, 5.78], [4.957, 0.007, 5.881], [5.346, 5.989, 5.332], [6.513, 0.741, 8.25], [1.21, 9.049, 7.913], [5.143, 7.518, 5.941], [9.977, 2.309, 6.249], [6.406, 7.825, 9.82], [0.323, 10.329, 12.411], [10.19, 4.385, 13.274], [9.336, 6.486, 5.964], [7.905, 10.429, 8.268], [4.018, 0.33, 10.451], [2.366, 6.455, 7.158], [0.948, 1.643, 5.914], [6.243, 9.932, 11.68], [6.237, 1.237, 9.735], [7.331, 5.355, 7.029], [1.778, 8.18, 12.167], [8.602, 1.874, 5.44], [3.668, 3.795, 10.052], [1.222, 7.476, 7.704], [6.362, 3.542, 5.38], [3.753, 7.246, 6.804], [2.174, 0.802, 6.594], [5.063, 7.206, 10.556], [5.979, 4.816, 6.31], [10.334, 9.829, 8.189], [5.356, 10.391, 7.479], [4.13, 4.898, 8.906], [1.809, 9.721, 6.566], [3.554, 7.741, 10.213], [3.224, 4.29, 11.569], [3.577, 0.885, 5.774], [9.492, 0.735, 10.202], [2.566, 5.765, 11.503], [1.035, 9.113, 13.258], [8.545, 7.534, 8.159], [7.581, 5.544, 22.02], [2.162, 4.201, 19.463], [2.33, 6.663, 22.317], [6.074, 8.935, 18.563], [2.338, 7.129, 20.131], [9.332, 1.411, 22.318], [8.872, 0.806, 15.962], [7.579, 8.07, 21.828], [7.593, 7.93, 13.038], [4.08, 4.079, 23.417], [4.071, 2.822, 21.834], [5.83, 8.035, 23.78], [2.329, 1.414, 22.318], [2.206, 4.465, 16.371], [5.832, 6.661, 22.312], [4.079, 9.328, 23.415], [2.332, 5.229, 23.847], [9.371, 1.505, 20.199], [0.52, 1.634, 18.149], [0.577, 8.069, 21.831], [5.647, 3.242, 13.686], [2.376, 0.506, 18.354], [4.168, 3.202, 19.734], [5.833, 5.227, 23.84], [0.578, 2.82, 21.836], [8.988, 9.115, 19.362], [5.527, 0.37, 18.498], [5.831, 1.412, 22.317], [9.331, 2.784, 23.788], [2.327, 8.036, 23.786], [5.83, 10.476, 23.843], [2.331, 10.478, 23.844], [4.079, 0.297, 22.025], [7.579, 2.819, 21.833], [5.36, 6.276, 15.871], [5.336, 8.131, 16.685], [7.744, 2.854, 19.613], [0.492, 2.908, 19.739], [4.125, 8.069, 19.742], [5.759, 6.993, 20.272], [6.77, 5.213, 13.612], [0.58, 9.325, 23.416], [7.581, 9.324, 23.414], [9.331, 10.474, 23.845], [5.773, 0.626, 16.445], [4.194, 4.404, 17.972], [9.288, 6.743, 20.215], [9.547, 0.134, 18.13], [5.74, 1.613, 20.151], [7.581, 0.295, 22.026], [3.681, 0.011, 15.204], [7.595, 7.652, 19.574], [9.329, 8.033, 23.783], [0.372, 7.888, 19.583], [5.55, 3.555, 15.869], [7.582, 4.078, 23.413], [6.034, 4.103, 19.58], [9.329, 5.227, 23.842], [3.944, 7.102, 17.957], [0.581, 4.076, 23.42], [2.356, 1.683, 20.13], [5.829, 2.787, 23.785], [4.093, 1.918, 18.157], [0.581, 0.293, 22.025], [0.582, 5.542, 22.027], [2.329, 2.786, 23.79], [9.332, 6.66, 22.314], [4.072, 8.072, 21.831], [7.582, 1.071, 18.334], [4.079, 5.546, 22.026], [7.134, 6.594, 17.956], [0.981, 9.676, 18.848], [9.367, 3.981, 19.542], [2.448, 1.252, 16.384], [5.96, 6.999, 13.956], [4.138, 1.964, 14.564], [7.207, 1.99, 16.263], [2.376, 5.648, 17.991], [9.453, 1.845, 13.996], [10.322, 8.345, 14.014], [8.781, 5.962, 12.743], [3.795, 9.718, 17.103], [8.796, 9.198, 15.128], [3.538, 3.014, 16.33], [6.105, 4.965, 17.486], [5.544, 1.916, 12.168], [0.736, 6.718, 18.063], [7.14, 8.221, 15.607], [8.348, 10.336, 13.27], [3.87, 10.023, 19.541], [7.564, 3.531, 17.553], [7.436, 2.506, 14.34], [9.724, 9.148, 16.826], [4.719, 8.739, 14.838]]}, "structure_after_r2SCAN": {"cell_angstrom": [10.5, 10.5, 29.0], "elements": "O O O O Si O O Si Si Si O O Si O O O O Si Si O O O O O Si Si O Si O O O O O Si Si Si O Si Si Si Si O O O O O O Si O O O O O O O O O O Si Si Si O O Si O O Si O O O Si O O O Hf O O Hf O O O Hf O O Hf O Hf Hf O O O O Hf Hf Hf O O O Hf Hf O O O O O O O Hf Hf Hf Hf O O Hf Hf O O O O Hf O O Hf Hf O Hf O Hf O O O Hf O O O O O O Hf O O O O O O O Zr O Zr Zr Ca O Ca O Zr Zr Zr O O O O O O O O O", "tags": "0100101111100111011011101001101010000000011100100110101000010000011011102121121212222122211211122112222222111111122211111211211212121212222212111111111111111111111111", "positions_angstrom": [[6.782, 2.084, 7.393], [8.493, 8.766, 10.791], [2.41, 1.189, 8.19], [6.141, 0.869, 5.153], [2.174, 7.152, 10.897], [6.708, 7.78, 6.422], [5.101, 7.157, 12.086], [0.16, 0.854, 11.258], [10.266, 5.653, 9.649], [7.616, 9.26, 12.13], [1.994, 3.349, 12.093], [4.824, 8.987, 5.274], [7.979, 6.825, 6.84], [4.341, 4.346, 12.678], [5.138, 5.744, 9.795], [0.789, 6.853, 10.063], [10.348, 5.186, 8.075], [2.619, 0.396, 9.6], [8.017, 7.626, 9.716], [9.706, 1.882, 7.796], [1.559, 1.11, 10.562], [1.913, 9.621, 14.226], [8.78, 6.22, 10.235], [5.014, 4.557, 7.59], [5.449, 0.714, 11.048], [10.426, 5.354, 6.46], [1.465, 5.712, 6.008], [0.42, 3.696, 12.03], [2.103, 9.408, 9.22], [2.702, 5.34, 8.285], [0.029, 4.363, 10.583], [10.083, 3.88, 5.903], [10.248, 2.192, 12.06], [9.359, 0.531, 8.63], [7.016, 2.098, 5.78], [4.957, 0.007, 5.881], [5.346, 5.989, 5.332], [6.513, 0.741, 8.25], [1.21, 9.049, 7.913], [5.143, 7.518, 5.941], [9.977, 2.309, 6.249], [6.399, 7.795, 9.778], [0.238, 10.202, 12.349], [10.22, 4.384, 13.262], [9.336, 6.486, 5.964], [7.905, 10.429, 8.268], [3.985, 0.306, 10.439], [2.366, 6.455, 7.158], [0.948, 1.643, 5.914], [6.194, 9.876, 11.618], [6.213, 1.233, 9.726], [7.331, 5.355, 7.029], [1.761, 8.111, 12.104], [8.602, 1.874, 5.44], [3.676, 3.767, 10.03], [1.222, 7.476, 7.704], [6.362, 3.542, 5.38], [3.753, 7.246, 6.804], [2.174, 0.802, 6.594], [5.049, 7.181, 10.508], [5.979, 4.816, 6.31], [10.334, 9.829, 8.189], [5.356, 10.391, 7.479], [4.13, 4.898, 8.906], [1.809, 9.721, 6.566], [3.533, 7.673, 10.124], [3.223, 4.248, 11.548], [3.577, 0.885, 5.774], [9.455, 0.756, 10.204], [2.56, 5.713, 11.461], [0.906, 8.952, 13.181], [8.545, 7.534, 8.159], [7.228, 5.222, 21.868], [1.838, 3.892, 19.299], [1.976, 6.341, 22.164], [5.764, 8.672, 18.473], [2.001, 6.81, 19.97], [8.978, 1.089, 22.166], [8.631, 0.543, 15.908], [7.226, 7.748, 21.676], [7.49, 7.866, 12.999], [3.726, 3.757, 23.264], [3.718, 2.5, 21.681], [5.477, 7.713, 23.627], [1.976, 1.092, 22.166], [1.903, 4.193, 16.22], [5.478, 6.339, 22.159], [3.726, 9.006, 23.262], [1.979, 4.907, 23.694], [9.06, 1.173, 20.032], [0.222, 1.352, 17.987], [0.223, 7.747, 21.678], [5.558, 3.134, 13.668], [2.065, 0.224, 18.209], [3.829, 2.925, 19.597], [5.48, 4.905, 23.688], [0.224, 2.498, 21.683], [8.667, 8.811, 19.194], [5.192, 0.093, 18.35], [5.478, 1.09, 22.164], [8.977, 2.462, 23.636], [1.974, 7.714, 23.634], [5.476, 10.154, 23.691], [1.978, 10.156, 23.692], [3.726, -0.025, 21.872], [7.226, 2.497, 21.68], [5.115, 6.016, 15.732], [5.088, 7.838, 16.593], [7.426, 2.545, 19.498], [0.174, 2.607, 19.598], [3.78, 7.781, 19.598], [5.401, 6.682, 20.116], [6.781, 5.095, 13.587], [0.226, 9.003, 23.263], [7.227, 9.002, 23.261], [8.978, 10.152, 23.692], [5.495, 0.407, 16.289], [3.882, 4.158, 17.834], [8.943, 6.447, 20.059], [9.256, -0.143, 18.008], [5.403, 1.302, 20.016], [7.227, -0.027, 21.874], [3.548, -0.191, 15.111], [7.254, 7.382, 19.462], [8.976, 7.711, 23.63], [0.031, 7.587, 19.426], [5.341, 3.311, 15.8], [7.228, 3.756, 23.261], [5.713, 3.79, 19.44], [8.976, 4.905, 23.69], [3.599, 6.854, 17.791], [0.227, 3.754, 23.267], [2.017, 1.378, 19.982], [5.476, 2.465, 23.632], [3.782, 1.661, 18.028], [0.227, -0.029, 21.873], [0.229, 5.22, 21.874], [1.976, 2.464, 23.638], [8.979, 6.338, 22.161], [3.718, 7.75, 21.678], [7.26, 0.791, 18.205], [3.726, 5.224, 21.873], [6.784, 6.363, 17.815], [0.678, 9.383, 18.712], [9.045, 3.671, 19.48], [2.216, 1.021, 16.233], [5.849, 6.808, 13.897], [3.962, 1.785, 14.428], [6.972, 1.742, 16.193], [2.053, 5.379, 17.835], [9.364, 1.71, 14.048], [10.163, 8.13, 13.84], [8.833, 5.974, 12.819], [3.583, 9.5, 16.996], [8.59, 8.971, 15.002], [3.269, 2.775, 16.183], [5.822, 4.685, 17.397], [5.497, 1.864, 12.134], [0.392, 6.412, 17.912], [6.938, 7.976, 15.519], [8.27, 10.247, 13.236], [3.531, 9.733, 19.404], [7.318, 3.282, 17.472], [7.331, 2.371, 14.324], [9.51, 8.871, 16.684], [4.541, 8.519, 14.761]]}, "run_times": ["melt and quench of 2 cells with the learned potential PET-MAD, 64 runs (166 atoms): 1,982 to 6,646 s each on 4 vCPUs (AMD EPYC, Intel Xeon).", "r²SCAN relaxation, 126 runs (166 atoms): 110 to 870 s each on 16 vCPUs (AMD EPYC, Intel Xeon).", "HSE06 single point, 4 runs (166 atoms): 451 to 991 s each on 16 vCPUs (AMD EPYC, Intel Xeon)."]}